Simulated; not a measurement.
{"step": "RhCl(PF3)2* + Si* → Rh(PF3)2* + SiCl*", "face": "Rh(111)", "about": "Part of a network of reactions for the thermal atomic layer deposition of Rh on itself. The slab was cut from the crystal at rev-vdW-DF2's lattice (a = 3.811 Å), and is 6.6 Å thick, with its lowest 50% of atoms held. In rev-vdW-DF2's tests of this slab with Cl, CO and an adatom, a finer k-mesh than the energies' moved an energy of adsorption by up to 0.01 eV (0.6%), a wider cell (where the site was the same) by 0.04 eV (2.1%), and more held layers by 0.06 eV (3.0%), where the percentages are of those energies' mean size. The clean slab has no moment in rev-vdW-DF2, but r²SCAN+rVV10 has a magnetic state that is 3 meV an atom lower, which isn't used.", "method": "Plane-wave PAW DFT in our DFT code. rev-vdW-DF2 made the structures and vibrations, from starts that learned potentials proposed, and r²SCAN+rVV10, optB88-vdW and RPBE are single points on those structures. optB88-vdW is close kin to rev-vdW-DF2, so their agreement shows little, and RPBE has no dispersion, so it binds large fragments too weakly. A star marks what is adsorbed. Each fragment is alone in its cell on a clean face, where a film that grows is crowded and rough. Energies are electronic, with no zero-point energy unless they say so. The slab is Rh100, with its lowest 50 atoms held, in a cell of 1.57 nm² by 25 Å, with a dipole correction. Its k-mesh is 2×2 shifted for structures and 3×3 for energies, which are extrapolated from a Gaussian smearing of 0.2 eV. Each energy had a search for lower electronic states. rev-vdW-DF2's also tested for a magnet, and the other methods have spin only where it found one. Wavenumbers are with the slab held still, so by the reduced mass the stretch of a bond to one of its atoms is too low, by up to about half where that atom is much the lighter. Reactants and products are each at their lowest found, and apart, from runs that aren't among those timed here. For a metal complex that any cycle doses, a whole silane, H2, O2, O3 and N2O, that is only among the forms in which it lands from the gas. Atoms count as bonded within 1.22 times the sum of their covalent radii plus 0.1 Å, and hollows of different stacking aren't told apart.", "search": "The learned potential PET-MAD began 18 scans and 40 guesses with the bonds half made, and refined the lowest, which it also tried at 24 other places. Another learned potential climbed from 32 copies of the lowest tops. DFT tried 2 of the lowest paths, and a lower one may exist. Moves between sites and conformers are taken to be faster than the step. One calculator jumped between all these structures, which is the likely cause of any warning on its trajectory's energy.", "known_errors": ["Against 15 barriers of small molecules on Ru, Rh, Ir and NiAl, derived from measurements (three are those of functionals that match molecular beams, one of them RPBE), the mean absolute error was 0.41 eV (46% of the mean size) in rev-vdW-DF2, 0.50 (55%) in r²SCAN+rVV10, 0.35 (39%) in optB88-vdW and 0.16 (18%) in RPBE. On average rev-vdW-DF2 put the 7 from the gas 0.56 eV (77%) too low, the 5 splittings on the surface 0.29 eV (31%) too low and the 3 recombinations 0.28 eV (22%) too high. In rev-vdW-DF2, 29 differences between them of over 0.2 eV (0.87 on average) were 58% off, and 86% had the right sign. So rev-vdW-DF2 missed our pass mark (0.2 eV and 25%, with differences under 50% off and 85% right in sign). RPBE met it. Trends between faces are barely tested. No measured case had a halogen, a precursor or a large ligand, or was on Mo or a silicide.", "In all 26 whole reactions that were checked against tabulated enthalpies (of metal halides, carbonyls and RuO₄), all four methods put the way from the gaseous precursor to the film too far uphill, by a mean 1.6 to 1.9 eV a molecule (47% to 57% of the mean size). Their spread doesn't show this error, and how it's shared among the steps is unknown.", "A random 162 steps were searched again on PET-MAD alone, about three times as hard and from another seed. In rev-vdW-DF2 its top was over 0.1 eV lower (about 14% of a typical barrier) in 24, and that much higher in 11. Only 10 of the lower ones were converged saddles that lead to the products, and those were at most 0.5 eV lower.", "As a test of the program alone, VASP made r²SCAN+rVV10 single points on the same structures for 1099 steps of smaller fragments without spin. Its barriers differed from our DFT code's by a mean 0.004 eV (0.6% of their mean size), and by at most 0.03."], "outcome": "The top is a saddle that was converged on DFT's forces, with a negative curvature along its mode. DFT relaxations from its two sides gave the structures before and after it. Those could stop at 0.05 eV/Å, so either may be a shelf and no true minimum. It's the highest point of a path of several stages, not all of which DFT followed.", "top_above_the_reactants_eV": {"rev-vdW-DF2": 0.27, "r²SCAN+rVV10": 0.36, "optB88-vdW": 0.28, "RPBE": 0.21, "range": "0.15 eV, 54% of their mean size (0.09 eV without RPBE)"}, "reaction_energy_eV": {"rev-vdW-DF2": -0.12, "r²SCAN+rVV10": 0.02, "optB88-vdW": -0.15, "RPBE": -0.76, "range": "0.78 eV, 297% of their mean size (0.17 eV without RPBE)", "signs": "too near zero to tell"}, "rates": {"about": "By transition-state theory, at kT/h over the highest in free energy of the top and the two sides, with no tunnelling, diffusion or count of equivalent paths. Where two fragments meet, a constant is per site, and is to be multiplied by both coverages. The adsorbate's atoms vibrate harmonically on a rigid slab, with imaginary modes and those under 50 cm⁻¹ raised to that, which understates the entropy of what is loosely bound.", "°C": [200, 300, 400], "forward": {"rev-vdW-DF2_zero_point_change_to_the_top_eV": -0.01, "rev-vdW-DF2_prefactor_over_the_top_at_300_°C_per_s": "4.0e+12", "log10_rate_constant_per_s": {"rev-vdW-DF2": [9.9, 10.4, 10.7], "r²SCAN+rVV10": [8.9, 9.6, 10.0], "optB88-vdW": [9.7, 10.3, 10.6], "RPBE": [10.5, 10.9, 11.1], "range": [1.6, 1.3, 1.1], "range_without_RPBE": [1.0, 0.8, 0.7]}}, "backward": {"rev-vdW-DF2_zero_point_change_to_the_top_eV": -0.03, "rev-vdW-DF2_prefactor_over_the_top_at_300_°C_per_s": "5.1e+11", "log10_rate_constant_per_s": {"rev-vdW-DF2": [7.9, 8.6, 9.0], "r²SCAN+rVV10": [8.5, 9.0, 9.5], "optB88-vdW": [7.4, 8.2, 8.8], "RPBE": [1.7, 3.5, 4.7], "range": [6.8, 5.5, 4.8], "range_without_RPBE": [1.1, 0.8, 0.7]}}}, "in_rev-vdW-DF2": {"apart": {"RhCl(PF3)2*": "Rh to 3 Rh; Cl to 1 Rh; P to 1 Rh", "Si*": "Si to 3 Rh", "Rh(PF3)2*": "Rh to 3 Rh", "SiCl*": "Si to 3 Rh"}, "along_the_path": {"before": {"eV_against_the_top_on_the_structures_mesh": -0.28, "parting_Rh1–Cl2_Å": 2.43, "forming_Cl2–Si11_Å": 3.19, "bonded": "Rh to 3 Rh; Cl to 1 Rh; P to 1 Rh; Si to 3 Rh"}, "top": {"eV_against_the_top_on_the_structures_mesh": 0.0, "parting_Rh1–Cl2_Å": 2.41, "forming_Cl2–Si11_Å": 2.5, "bonded": "Rh to 3 Rh; P to 1 Rh; Si to 3 Rh"}, "after": {"eV_against_the_top_on_the_structures_mesh": -0.51, "parting_Rh1–Cl2_Å": 2.91, "forming_Cl2–Si11_Å": 2.09, "bonded": "Rh to 3 Rh; P to 1 Rh; Si to 3 Rh"}}, "at_the_top": {"bonds_to_the_slab_Å": {"Rh1–Rh(s)": [2.58, 2.64, 2.75], "P8–Rh(s)": [2.21], "Si11–Rh(s)": [2.31, 2.31, 2.4]}, "own_bonds_Å": {"Rh1–Cl2": 2.41, "Rh1–P4": 2.18, "F3–P4": 1.58, "P4–F5": 1.58, "P4–F6": 1.57, "Rh1–P8": 2.46, "F7–P8": 1.64, "P8–F9": 1.59, "P8–F10": 1.6, "Rh1–Si11": 2.94, "Cl2–Si11": 2.5}, "bader_charge_e": 0.54, "bader_charges_e": {"Rh1": 0.09, "Cl2": -0.48, "F3": -0.78, "P4": 2.48, "F5": -0.8, "F6": -0.8, "F7": -0.79, "P8": 2.29, "F9": -0.79, "F10": -0.79, "Si11": 0.93}, "work_function_eV": {"clean": 5.42, "with_it": 5.51}, "d_band_centre_of_the_bonded_atoms_when_clean_eV": -1.77, "largest_move_of_a_slab_atom_Å": 0.29, "wavenumbers_cm-1": "87i 32 40 43 60 64 78 89 112 123 129 157 172 191 196 205 214 220 256 263 317 320 346 355 378 484 495 633 756 789 816 833 840", "structure_Å": "Rh1 0.00 0.00 2.19; Cl2 2.22 -0.46 2.99; F3 -1.05 -1.30 4.99; P4 -0.93 -1.53 3.43; F5 -2.40 -2.04 3.17; F6 -0.20 -2.93 3.47; F7 -2.86 2.90 2.48; P8 -1.85 1.61 2.43; F9 -2.75 0.81 3.46; F10 -0.84 2.35 3.42; Si11 2.36 1.69 1.72; Rh(s) -0.31 -1.32 0.00; Rh(s) -1.67 1.08 0.29; Rh(s) 0.99 1.05 -0.02; Rh(s) 3.81 1.04 0.04; Rh(s) 2.40 3.45 0.10"}}, "notes": ["Whatever has over nine atoms other than H is in a wider cell than the rest. Each energy is taken against its own cell's clean slab."], "run_times": ["a search for a fragment's poses with the learned potential PET-MAD (110 atoms): 782 s on 16 vCPUs (AMD EPYC).", "a search for a step's saddles with the learned potential PET-MAD (111 atoms): 2,614 s on 16 vCPUs (Intel Xeon).", "rev-vdW-DF2 search for a saddle and its ends in our DFT code, with the learned potential PET-MAD choosing the steps, 2 runs (111 atoms): 1,129 to 1,274 s each on 16 vCPUs (AMD EPYC, Intel Xeon).", "rev-vdW-DF2 relaxation of a slab in our DFT code (100 atoms): 59 s on 16 vCPUs (AMD EPYC).", "rev-vdW-DF2 single point on a slab in our DFT code, with a search for lower electronic states, 3 runs (100 to 111 atoms): 37 to 948 s each on 16 vCPUs (AMD EPYC).", "r²SCAN+rVV10 single point on a slab in our DFT code, with a search for lower electronic states, 2 runs (100 to 111 atoms): 352 to 705 s each on 16 vCPUs (AMD EPYC, Intel Xeon).", "optB88-vdW single point on a slab in our DFT code, with a search for lower electronic states, 2 runs (100 to 111 atoms): 75 to 141 s each on 16 vCPUs (AMD EPYC, Intel Xeon).", "RPBE single point on a slab in our DFT code, with a search for lower electronic states, 2 runs (100 to 111 atoms): 57 to 203 s each on 16 vCPUs (AMD EPYC, Intel Xeon).", "searches for saddles and their ends with a learned potential, and not DFT (111 atoms): 21 s on one shared H100.", "rev-vdW-DF2 force constants of an adsorbate by finite differences in our DFT code, 2 runs (111 atoms): 1,225 to 1,422 s each on 16 vCPUs (AMD EPYC)."]}